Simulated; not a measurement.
{"formula": "CuS2O7", "space_group": "P-1", "property": "magnetic ground state among collinear orders", "method": {"name": "r²SCAN+U (U = 3 eV on Cu)", "program": "dft", "known_error": "It can choose the wrong order, or give one to a crystal that really has none, and on three antiferromagnets of divalent Cu in our tests, r²SCAN with a U made the strongest coupling 1.3 to 1.9 times the measured one. Its competing phases and elements may have used one too. Put on one zero, their energies agreed within 0.13 meV per atom in nine of ten, but about one magnetic run in fifty ended in another state."}, "notes": ["The moments are spins alone, and a site's is that within a sphere whose radius is about 0.4 of its atom's shortest bond.", "A label such as Cu1 counts that element's sites, in the structure's order.", "In our tests on ten oxides and oxychlorides of divalent Cu, the gap in r²SCAN with a U missed measured ones by 0.4 eV on average, and was from 1.0 too narrow to 0.4 too wide."], "caution": "Some of these results are doubtful; see the notes after them.", "structure": {"cell": {"a": 5.021, "b": 6.792, "c": 8.188, "alpha": 88.44, "beta": 90.02, "gamma": 77.78}, "sites": [["Cu", "1a", 0, 0, 0], ["Cu", "1h", 0.5, 0.5, 0.5], ["S", "2i", 0.0433, 0.6339, 0.7404], ["S", "2i", 0.3723, 0.2469, 0.8142], ["O", "2i", 0.0804, 0.2036, 0.1556], ["O", "2i", 0.1466, 0.4678, 0.333], ["O", "2i", 0.1624, 0.1271, 0.8206], ["O", "2i", 0.2238, 0.4729, 0.871], ["O", "2i", 0.2446, 0.6913, 0.6296], ["O", "2i", 0.4145, 0.8069, 0.0668], ["O", "2i", 0.4542, 0.2683, 0.6454]], "relaxed_in": "r²SCAN+U (U = 3 eV on Cu)", "starting_structure": "a guess, made by putting other elements into another crystal's structure, and relaxing or resizing it with learned potentials"}, "values": {"magnetic_order": "antiferromagnetic", "kind_of_order_is_decided_in_this_method": true, "net_moment_μB_per_formula_unit": 0.0, "site_moments_μB": {"Cu1": [0.78, -0.78], "Cu2": [0.78, -0.78], "O1": [0.03, -0.03], "O3": [0.03, -0.03], "O5": [0.04, -0.04]}, "list_of_orders": [{"order": "the ground state's order (spins opposed in none of the Cu1–Cu1 pairs at 5.02 Å, all of the Cu1–Cu2 pairs at 5.50 Å and none at 5.63 Å)", "energy_meV_per_magnetic_atom": -3.7}, {"order": "spins opposed in all of the Cu1–Cu1 pairs at 5.02 Å, none of the Cu1–Cu2 pairs at 5.50 Å and none at 5.63 Å", "energy_meV_per_magnetic_atom": -3.6}, {"order": "spins opposed in all of the Cu1–Cu1 pairs at 5.02 Å, none of the Cu1–Cu2 pairs at 5.50 Å and all at 5.63 Å", "energy_meV_per_magnetic_atom": -2.9}, {"order": "parallel spins", "energy_meV_per_magnetic_atom": 0}]}, "ground_state": {"method": "r²SCAN+U", "program": "dft", "energy_above_hull_meV_per_atom": 0}, "notes_on_the_results": {"notes": ["By their coarse meshes of k-points, the list's energies can be several meV off.", "Spins are parallel out to 5.02 Å, and opposed in all of the Cu1–Cu2 pairs at 5.50 Å and in none at 5.63 Å. The spins form alternating (0 1 −1) layers, 5.1 Å apart.", "This is the lowest state found from 13 collinear starts. The list's distances and energies, per Cu, are from rougher runs with fewer k-points, on the structure relaxed from parallel spins. With the full k-points, and relaxed only where that promised a gain, this state lies 3.7 meV per Cu below parallel spins. Relaxing this order promised next to no gain, so its structure is the one to which the parallel start relaxed. The list leaves out further states, from −2.8 up.", "The electrons with a U may settle in several states, and this is the lowest that a search found in this cell."]}}